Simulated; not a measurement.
{"formula": "Y6BiSb5", "space_group": "C2/m", "property": "relaxed structure and formation energy", "method": {"name": "r²SCAN+rVV10", "program": "dft"}, "notes": ["A learned potential took the relaxation's first steps, and DFT finished it. No distortion of lower symmetry was looked for, except any that an order of spins or orbitals brings, so the crystal may be unstable against one.", "The values with spin–orbit coupling rest on a further run, with no atom moved. All the others leave it out.", "The hull is built from a list of measured and predicted phases of these elements, in the same method. Most of those were relaxed by a learned potential and then loosely by DFT, which in a few left the potential's cell as it was.", "In our tests the cohesive energies of 22 transition metals missed by 0.4 eV per atom on average, and a compound carries its elements' errors in proportion.", "Without spin–orbit coupling, which lowers free atoms of Tl, Pb, Bi and Po, the cohesive energy is too high.", "The states at the Fermi level are averaged over about 0.1 eV.", "A label such as Y1 counts that element's sites, in the structure's order.", "The formation energy is relative to hcp Y (ferromagnetic in r²SCAN+rVV10, unlike the real metal; the moments lower that metal by about 40 meV per Y atom), rhombohedral Bi and rhombohedral Sb.", "Our list of phases has no other structure of this formula, so none was compared."], "structure": {"cell": {"a": 7.595, "b": 13.151, "c": 7.598, "beta": 109.44}, "sites": [["Y", "4i", 0.2528, 0, 0.7488], ["Y", "8j", 0.2477, 0.3317, 0.7481], ["Bi", "2a", 0, 0, 0], ["Sb", "2d", 0, 0.5, 0.5], ["Sb", "4g", 0, 0.3332, 0], ["Sb", "4h", 0, 0.1656, 0.5]], "relaxed_in": "r²SCAN+rVV10", "before_relaxation": {"source": "a calculated one from the Alexandria database", "space_group": "C2/m", "cell": {"a": 7.633, "b": 13.219, "c": 7.626, "beta": 109.47}, "sites": [["Y", "4i", 0.2537, 0, 0.7489], ["Y", "8j", 0.2471, 0.3313, 0.7475], ["Bi", "2a", 0, 0, 0], ["Sb", "2d", 0, 0.5, 0.5], ["Sb", "4g", 0, 0.3331, 0], ["Sb", "4h", 0, 0.1652, 0.5]]}}, "values": {"formation_energy_eV_per_atom": -1.36, "energy_above_hull_meV_per_atom": 0, "cohesive_energy_eV_per_atom": 4.91, "band_gap_eV": 0.0, "states_at_fermi_level_per_eV_per_atom": 0.12, "unenhanced_sommerfeld_coefficient_mJ_per_K2_per_mol_of_atoms": 0.27, "density_g_per_cm3": 6.27, "volume_Å3_per_atom": 29.82, "magnetic_order": "none", "formation_energy_with_spin_orbit_eV_per_atom": -1.359, "band_gap_with_spin_orbit_eV": 0.0, "states_at_fermi_level_with_spin_orbit_per_eV_per_atom": 0.13, "dimensions_of_bonding": 3, "is_polar": false, "nearest_neighbours_Å": {"Y–Sb": 3.08, "Y–Bi": 3.13}, "neighbours": {"Y1": "5 Sb (1 at 3.08 and 4 at 3.10 Å) and 1 Bi at 3.13 Å", "Y2": "5 Sb (1 at 3.08 and 4 at 3.10 Å) and 1 Bi at 3.13 Å", "Bi": "6 Y at 3.13 Å [octahedron]", "Sb1": "6 Y (2 at 3.08 and 4 at 3.10 Å) [octahedron]", "Sb2": "6 Y at 3.10 Å [octahedron]", "Sb3": "6 Y (2 at 3.08 and 4 at 3.10 Å) [octahedron]"}, "lowest_mixture_of_other_formulas": [{"formula": "Y5BiSb4", "space_group": "R-3m", "share_of_atoms": 0.833, "formation_energy_eV_per_atom": -1.352, "structure_is_by_analogy": true}, {"formula": "YSb", "space_group": "Fm-3m", "share_of_atoms": 0.167, "formation_energy_eV_per_atom": -1.405, "structure_is_from": "the Materials Project"}], "energy_above_that_mixture_meV_per_atom": 0}, "notes_on_the_results": {"notes": ["The relaxed crystal is itself among the listed phases, one from Alexandria.", "No lower state came from starting with parallel spins."], "on_the_method": {"known_error": "On compounds with a large volume per atom in our tests, it missed measured formation enthalpies by 0.06 eV per atom and volumes by 1.7% on average. Its competing phases and elements may have used any of our builds. Put on one zero, their energies agreed within 0.13 meV per atom in nine of ten, but about one magnetic run in fifty ended in another state."}}, "run_times": {"relaxation_and_ground_state": ["The learned potential PET-MAD, first guess at the structure, which DFT may not use (12 atoms): 15 s on 4 vCPUs (AMD EPYC).", "r²SCAN+rVV10 single point (12 atoms, 3×3×3 k-mesh, spin-polarised): 17 s on 4 vCPUs (AMD EPYC).", "r²SCAN+rVV10 single point, 4 runs (12 atoms): from 5 s (96 k-points, light settings) to 17 s (256 k-points) on 16 vCPUs (AMD EPYC), summing to 45 s.", "r²SCAN+rVV10 relaxation (12 atoms, 5×5×5 k-mesh, 4 steps): 15 s on 16 vCPUs (AMD EPYC).", "r²SCAN+rVV10 single point with band energies (12 atoms, 135 k-points, bands at 189 k-points): 19 s on 16 vCPUs (AMD EPYC).", "r²SCAN+rVV10 single point with density of states (12 atoms, 63 k-points, 504-point k-mesh for the density of states): 17 s on 16 vCPUs (AMD EPYC).", "r²SCAN+rVV10+SOC single point with density of states (12 atoms, 63 k-points, 504-point k-mesh for the density of states): 52 s on 16 vCPUs (AMD EPYC).", "Together these used 42 vCPU-minutes."]}}